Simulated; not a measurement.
{"series": "A free film of a compound in the phase monoclinic (P2₁/c) with (-111) faces, 6 layers of cations thick, at its crystal's own lattice, bare, doped with 1 × (1 Zn for the host's cation and 1 O vacancy) in the cell", "what_changes": "the compound", "about": "These values are gathered from the members' own records, and the series may have further members that aren't given here. A pair of members is compared in the methods that have both. The methods disagree on it if two put it in opposite orders, each by more than any stated margin, and it's otherwise too close to tell if one is within that margin. Signs are counted likewise. A percentage is null where the mean size is within the margin. Agreement between methods doesn't show that they're right.", "quantities": [{"quantity": "the segregation energy from the middle to the top layer, in eV for each atom of the first-named dopant", "methods_and_checks": ["Single points, in VASP unless another code is named, on r²SCAN+rVV10 structures that the learned potential PET-MAD searched, at 0 K with static nuclei. One-shot HSE06 is HSE06's energy and levels on r²SCAN+rVV10's orbitals, without self-consistency. Each member is in the lowest form that was found to keep its phase and its dopants' depth, and their sites in those needn't be alike. r²SCAN+rVV10's segregation energies, against 4 estimated from annealed surfaces (Y in ZrO2 and Al2O3, Ca in MgO and Mg in Al2O3): 143% off on average (our mark is 50%), and 3 are too large in size; 4 of 4 have the right sign. This missed our marks. Their trends across dopants, and the solution energies, are unchecked. A search with twice the effort, from another seed, found a lower form, by over 0.05 eV a cell, in 3 of 35 of the dopants' depths that keep their phase. The largest gain was 1.05 eV a cell, or 70% of their mean solution energy."], "members": [{"member": "ZrO2", "r²SCAN+rVV10": -1.847, "r²SCAN": -1.724, "PBEsol": -1.708, "LDA": -1.914, "one-shot HSE06": -1.73}, {"member": "Hf0.5Zr0.5O2", "r²SCAN+rVV10": -1.922, "r²SCAN": -1.782, "PBEsol": -1.736, "LDA": -1.929, "one-shot HSE06": -1.74}], "agreement": {"margin": 0.03, "all methods": {"on_each_member's_sign": {"agree": 2, "disagree": 0}, "on_each_pair's_order": {"agree": 0, "disagree": 0, "too_close_to_tell": 1}}, "r²SCAN against r²SCAN+rVV10": {"on_each_member's_sign": {"agree": 2, "disagree": 0}, "on_each_pair's_order": {"agree": 1, "disagree": 0}, "mean_difference": 0.131, "mean_absolute_difference_as_percent_of_the_mean_size": 7.0, "mean_absolute_difference_in_changes_between_members_as_percent_of_their_mean_size": 22.7}, "PBEsol against r²SCAN+rVV10": {"on_each_member's_sign": {"agree": 2, "disagree": 0}, "on_each_pair's_order": {"agree": 0, "disagree": 0, "too_close_to_tell": 1}, "mean_difference": 0.162, "mean_absolute_difference_as_percent_of_the_mean_size": 8.6, "mean_absolute_difference_in_changes_between_members_as_percent_of_their_mean_size": 62.7}, "LDA against r²SCAN+rVV10": {"on_each_member's_sign": {"agree": 2, "disagree": 0}, "on_each_pair's_order": {"agree": 0, "disagree": 0, "too_close_to_tell": 1}, "mean_difference": -0.037, "mean_absolute_difference_as_percent_of_the_mean_size": 2.0, "mean_absolute_difference_in_changes_between_members_as_percent_of_their_mean_size": 80.0}, "one-shot HSE06 against r²SCAN+rVV10": {"on_each_member's_sign": {"agree": 2, "disagree": 0}, "on_each_pair's_order": {"agree": 0, "disagree": 0, "too_close_to_tell": 1}, "mean_difference": 0.149, "mean_absolute_difference_as_percent_of_the_mean_size": 7.9, "mean_absolute_difference_in_changes_between_members_as_percent_of_their_mean_size": 86.7}}}, {"quantity": "the segregation energy from the middle to the second layer, in eV for each atom of the first-named dopant", "methods_and_checks": ["Single points, in VASP unless another code is named, on r²SCAN+rVV10 structures that the learned potential PET-MAD searched, at 0 K with static nuclei. One-shot HSE06 is HSE06's energy and levels on r²SCAN+rVV10's orbitals, without self-consistency. Each member is in the lowest form that was found to keep its phase and its dopants' depth, and their sites in those needn't be alike. r²SCAN+rVV10's segregation energies, against 4 estimated from annealed surfaces (Y in ZrO2 and Al2O3, Ca in MgO and Mg in Al2O3): 143% off on average (our mark is 50%), and 3 are too large in size; 4 of 4 have the right sign. This missed our marks. Their trends across dopants, and the solution energies, are unchecked. A search with twice the effort, from another seed, found a lower form, by over 0.05 eV a cell, in 3 of 35 of the dopants' depths that keep their phase. The largest gain was 1.05 eV a cell, or 70% of their mean solution energy."], "members": [{"member": "ZrO2", "r²SCAN+rVV10": -0.638, "r²SCAN": -0.518, "PBEsol": -0.475, "LDA": -0.605, "one-shot HSE06": -0.459}, {"member": "Hf0.5Zr0.5O2", "r²SCAN+rVV10": -0.555, "r²SCAN": -0.424, "PBEsol": -0.392, "LDA": -0.507, "one-shot HSE06": -0.343}], "agreement": {"margin": 0.03, "all methods": {"on_each_member's_sign": {"agree": 2, "disagree": 0}, "on_each_pair's_order": {"agree": 1, "disagree": 0}}, "r²SCAN against r²SCAN+rVV10": {"on_each_member's_sign": {"agree": 2, "disagree": 0}, "on_each_pair's_order": {"agree": 1, "disagree": 0}, "mean_difference": 0.126, "mean_absolute_difference_as_percent_of_the_mean_size": 21.0, "mean_absolute_difference_in_changes_between_members_as_percent_of_their_mean_size": 13.3}, "PBEsol against r²SCAN+rVV10": {"on_each_member's_sign": {"agree": 2, "disagree": 0}, "on_each_pair's_order": {"agree": 1, "disagree": 0}, "mean_difference": 0.163, "mean_absolute_difference_as_percent_of_the_mean_size": 27.3, "mean_absolute_difference_in_changes_between_members_as_percent_of_their_mean_size": 0.0}, "LDA against r²SCAN+rVV10": {"on_each_member's_sign": {"agree": 2, "disagree": 0}, "on_each_pair's_order": {"agree": 1, "disagree": 0}, "mean_difference": 0.0405, "mean_absolute_difference_as_percent_of_the_mean_size": 6.8, "mean_absolute_difference_in_changes_between_members_as_percent_of_their_mean_size": 18.1}, "one-shot HSE06 against r²SCAN+rVV10": {"on_each_member's_sign": {"agree": 2, "disagree": 0}, "on_each_pair's_order": {"agree": 1, "disagree": 0}, "mean_difference": 0.196, "mean_absolute_difference_as_percent_of_the_mean_size": 32.8, "mean_absolute_difference_in_changes_between_members_as_percent_of_their_mean_size": 39.8}}}, {"quantity": "the segregation energy from the second to the top layer, in eV for each atom of the first-named dopant", "methods_and_checks": ["Single points, in VASP unless another code is named, on r²SCAN+rVV10 structures that the learned potential PET-MAD searched, at 0 K with static nuclei. One-shot HSE06 is HSE06's energy and levels on r²SCAN+rVV10's orbitals, without self-consistency. Each member is in the lowest form that was found to keep its phase and its dopants' depth, and their sites in those needn't be alike. r²SCAN+rVV10's segregation energies, against 4 estimated from annealed surfaces (Y in ZrO2 and Al2O3, Ca in MgO and Mg in Al2O3): 143% off on average (our mark is 50%), and 3 are too large in size; 4 of 4 have the right sign. This missed our marks. Their trends across dopants, and the solution energies, are unchecked. A search with twice the effort, from another seed, found a lower form, by over 0.05 eV a cell, in 3 of 35 of the dopants' depths that keep their phase. The largest gain was 1.05 eV a cell, or 70% of their mean solution energy."], "members": [{"member": "ZrO2", "r²SCAN+rVV10": -1.209, "r²SCAN": -1.206, "PBEsol": -1.233, "LDA": -1.308, "one-shot HSE06": -1.271}, {"member": "Hf0.5Zr0.5O2", "r²SCAN+rVV10": -1.367, "r²SCAN": -1.358, "PBEsol": -1.344, "LDA": -1.421, "one-shot HSE06": -1.396}], "agreement": {"margin": 0.03, "all methods": {"on_each_member's_sign": {"agree": 2, "disagree": 0}, "on_each_pair's_order": {"agree": 1, "disagree": 0}}, "r²SCAN against r²SCAN+rVV10": {"on_each_member's_sign": {"agree": 2, "disagree": 0}, "on_each_pair's_order": {"agree": 1, "disagree": 0}, "mean_difference": 0.006, "mean_absolute_difference_as_percent_of_the_mean_size": 0.5, "mean_absolute_difference_in_changes_between_members_as_percent_of_their_mean_size": 3.8}, "PBEsol against r²SCAN+rVV10": {"on_each_member's_sign": {"agree": 2, "disagree": 0}, "on_each_pair's_order": {"agree": 1, "disagree": 0}, "mean_difference": -0.0005, "mean_absolute_difference_as_percent_of_the_mean_size": 1.8, "mean_absolute_difference_in_changes_between_members_as_percent_of_their_mean_size": 29.7}, "LDA against r²SCAN+rVV10": {"on_each_member's_sign": {"agree": 2, "disagree": 0}, "on_each_pair's_order": {"agree": 1, "disagree": 0}, "mean_difference": -0.0765, "mean_absolute_difference_as_percent_of_the_mean_size": 5.9, "mean_absolute_difference_in_changes_between_members_as_percent_of_their_mean_size": 28.5}, "one-shot HSE06 against r²SCAN+rVV10": {"on_each_member's_sign": {"agree": 2, "disagree": 0}, "on_each_pair's_order": {"agree": 1, "disagree": 0}, "mean_difference": -0.0455, "mean_absolute_difference_as_percent_of_the_mean_size": 3.5, "mean_absolute_difference_in_changes_between_members_as_percent_of_their_mean_size": 20.9}}}, {"quantity": "the solution energy in the middle, against the dopants' and the host's own compounds, in eV for each atom of the first-named dopant", "methods_and_checks": ["Single points, in VASP unless another code is named, on r²SCAN+rVV10 structures that the learned potential PET-MAD searched, at 0 K with static nuclei. One-shot HSE06 is HSE06's energy and levels on r²SCAN+rVV10's orbitals, without self-consistency. Each member is in the lowest form that was found to keep its phase and its dopants' depth, and their sites in those needn't be alike. r²SCAN+rVV10's segregation energies, against 4 estimated from annealed surfaces (Y in ZrO2 and Al2O3, Ca in MgO and Mg in Al2O3): 143% off on average (our mark is 50%), and 3 are too large in size; 4 of 4 have the right sign. This missed our marks. Their trends across dopants, and the solution energies, are unchecked. A search with twice the effort, from another seed, found a lower form, by over 0.05 eV a cell, in 3 of 35 of the dopants' depths that keep their phase. The largest gain was 1.05 eV a cell, or 70% of their mean solution energy."], "members": [{"member": "ZrO2", "r²SCAN+rVV10": 2.262, "r²SCAN": 2.136, "PBEsol": 2.096, "LDA": 2.332, "one-shot HSE06": 2.06}, {"member": "Hf0.5Zr0.5O2", "r²SCAN+rVV10": 2.278, "r²SCAN": 2.143, "PBEsol": 2.101, "LDA": 2.328, "one-shot HSE06": 2.048}], "agreement": {"margin": 0.03, "all methods": {"on_each_member's_sign": {"agree": 2, "disagree": 0}, "on_each_pair's_order": {"agree": 0, "disagree": 0, "too_close_to_tell": 1}}, "r²SCAN against r²SCAN+rVV10": {"on_each_member's_sign": {"agree": 2, "disagree": 0}, "on_each_pair's_order": {"agree": 0, "disagree": 0, "too_close_to_tell": 1}, "mean_difference": -0.131, "mean_absolute_difference_as_percent_of_the_mean_size": 5.7, "mean_absolute_difference_in_changes_between_members_as_percent_of_their_mean_size": null}, "PBEsol against r²SCAN+rVV10": {"on_each_member's_sign": {"agree": 2, "disagree": 0}, "on_each_pair's_order": {"agree": 0, "disagree": 0, "too_close_to_tell": 1}, "mean_difference": -0.171, "mean_absolute_difference_as_percent_of_the_mean_size": 7.6, "mean_absolute_difference_in_changes_between_members_as_percent_of_their_mean_size": null}, "LDA against r²SCAN+rVV10": {"on_each_member's_sign": {"agree": 2, "disagree": 0}, "on_each_pair's_order": {"agree": 0, "disagree": 0, "too_close_to_tell": 1}, "mean_difference": 0.06, "mean_absolute_difference_as_percent_of_the_mean_size": 2.6, "mean_absolute_difference_in_changes_between_members_as_percent_of_their_mean_size": null}, "one-shot HSE06 against r²SCAN+rVV10": {"on_each_member's_sign": {"agree": 2, "disagree": 0}, "on_each_pair's_order": {"agree": 0, "disagree": 0, "too_close_to_tell": 1}, "mean_difference": -0.216, "mean_absolute_difference_as_percent_of_the_mean_size": 9.5, "mean_absolute_difference_in_changes_between_members_as_percent_of_their_mean_size": null}}}, {"quantity": "the solution energy in the top layer, against the dopants' and the host's own compounds, in eV for each atom of the first-named dopant", "methods_and_checks": ["Single points, in VASP unless another code is named, on r²SCAN+rVV10 structures that the learned potential PET-MAD searched, at 0 K with static nuclei. One-shot HSE06 is HSE06's energy and levels on r²SCAN+rVV10's orbitals, without self-consistency. Each member is in the lowest form that was found to keep its phase and its dopants' depth, and their sites in those needn't be alike. r²SCAN+rVV10's segregation energies, against 4 estimated from annealed surfaces (Y in ZrO2 and Al2O3, Ca in MgO and Mg in Al2O3): 143% off on average (our mark is 50%), and 3 are too large in size; 4 of 4 have the right sign. This missed our marks. Their trends across dopants, and the solution energies, are unchecked. A search with twice the effort, from another seed, found a lower form, by over 0.05 eV a cell, in 3 of 35 of the dopants' depths that keep their phase. The largest gain was 1.05 eV a cell, or 70% of their mean solution energy."], "members": [{"member": "ZrO2", "r²SCAN+rVV10": 0.415, "r²SCAN": 0.411, "PBEsol": 0.388, "LDA": 0.418, "one-shot HSE06": 0.331}, {"member": "Hf0.5Zr0.5O2", "r²SCAN+rVV10": 0.357, "r²SCAN": 0.361, "PBEsol": 0.365, "LDA": 0.399, "one-shot HSE06": 0.308}], "agreement": {"margin": 0.03, "all methods": {"on_each_member's_sign": {"agree": 2, "disagree": 0}, "on_each_pair's_order": {"agree": 0, "disagree": 0, "too_close_to_tell": 1}}, "r²SCAN against r²SCAN+rVV10": {"on_each_member's_sign": {"agree": 2, "disagree": 0}, "on_each_pair's_order": {"agree": 1, "disagree": 0}, "mean_difference": 0.0, "mean_absolute_difference_as_percent_of_the_mean_size": 1.0, "mean_absolute_difference_in_changes_between_members_as_percent_of_their_mean_size": 13.8}, "PBEsol against r²SCAN+rVV10": {"on_each_member's_sign": {"agree": 2, "disagree": 0}, "on_each_pair's_order": {"agree": 0, "disagree": 0, "too_close_to_tell": 1}, "mean_difference": -0.0095, "mean_absolute_difference_as_percent_of_the_mean_size": 4.5, "mean_absolute_difference_in_changes_between_members_as_percent_of_their_mean_size": 60.3}, "LDA against r²SCAN+rVV10": {"on_each_member's_sign": {"agree": 2, "disagree": 0}, "on_each_pair's_order": {"agree": 0, "disagree": 0, "too_close_to_tell": 1}, "mean_difference": 0.0225, "mean_absolute_difference_as_percent_of_the_mean_size": 5.8, "mean_absolute_difference_in_changes_between_members_as_percent_of_their_mean_size": 67.2}, "one-shot HSE06 against r²SCAN+rVV10": {"on_each_member's_sign": {"agree": 2, "disagree": 0}, "on_each_pair's_order": {"agree": 0, "disagree": 0, "too_close_to_tell": 1}, "mean_difference": -0.0665, "mean_absolute_difference_as_percent_of_the_mean_size": 17.2, "mean_absolute_difference_in_changes_between_members_as_percent_of_their_mean_size": 60.3}}}, {"quantity": "the change in the top's vacuum level over the bottom's, with the dopants in the top layer, in eV", "methods_and_checks": ["Single points, in VASP unless another code is named, on r²SCAN+rVV10 structures that the learned potential PET-MAD searched, at 0 K with static nuclei. One-shot HSE06 is HSE06's energy and levels on r²SCAN+rVV10's orbitals, without self-consistency. Each member is in the lowest form that was found to keep its phase and its dopants' depth, and their sites in those needn't be alike. It hasn't been checked against measurements. A search with twice the effort, from another seed, found a lower form, by over 0.05 eV a cell, in 3 of 35 of the dopants' depths that keep their phase. The largest gain was 1.05 eV a cell, or 70% of their mean solution energy. A doped film often has several nearly tied forms, and which is lowest can change the vacuum's step by 1 eV, or as much as its whole size."], "members": [{"member": "ZrO2", "r²SCAN+rVV10": 0.08, "r²SCAN": 0.08, "PBEsol": 0.08, "LDA": 0.08}, {"member": "Hf0.5Zr0.5O2", "r²SCAN+rVV10": 0.11, "r²SCAN": 0.11, "PBEsol": 0.1, "LDA": 0.09}], "agreement": {"margin": 0.05, "all methods": {"on_each_member's_sign": {"agree": 2, "disagree": 0}, "on_each_pair's_order": {"agree": 0, "disagree": 0, "too_close_to_tell": 1}}, "r²SCAN against r²SCAN+rVV10": {"on_each_member's_sign": {"agree": 2, "disagree": 0}, "on_each_pair's_order": {"agree": 0, "disagree": 0, "too_close_to_tell": 1}, "mean_difference": 0.0, "mean_absolute_difference_as_percent_of_the_mean_size": 0.0, "mean_absolute_difference_in_changes_between_members_as_percent_of_their_mean_size": null}, "PBEsol against r²SCAN+rVV10": {"on_each_member's_sign": {"agree": 2, "disagree": 0}, "on_each_pair's_order": {"agree": 0, "disagree": 0, "too_close_to_tell": 1}, "mean_difference": -0.005, "mean_absolute_difference_as_percent_of_the_mean_size": 5.3, "mean_absolute_difference_in_changes_between_members_as_percent_of_their_mean_size": null}, "LDA against r²SCAN+rVV10": {"on_each_member's_sign": {"agree": 2, "disagree": 0}, "on_each_pair's_order": {"agree": 0, "disagree": 0, "too_close_to_tell": 1}, "mean_difference": -0.01, "mean_absolute_difference_as_percent_of_the_mean_size": 10.5, "mean_absolute_difference_in_changes_between_members_as_percent_of_their_mean_size": null}}}]}